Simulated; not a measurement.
{"formula": "CaNi4Si2", "space_group": "P4_2/mnm", "property": "plasma frequency and Fermi velocity", "method": {"name": "r²SCAN", "program": "The DFT code and BoltzTraP2 26.3.1", "known_error": "In our tests on 28 metals, its plasma frequencies missed the measured ones by 13% in the median and were mostly too high, most of all in the magnets Fe and FeSn, at 1.7 and 2.6 times the measured."}, "notes": ["BoltzTraP2 interpolated the bands from 1800 irreducible k-points. The sums over the Fermi surface are at 300 K, without spin–orbit coupling. The plasma frequency is Drude's, unscreened. All electrons are taken to have one mean free path λ, which isn't calculated. Correlations that make electrons heavier are left out."], "values": {"plasma_frequency_eV": 3.59, "rms_fermi_velocity_1e5_m_per_s": 3.62, "resistivity_times_mean_free_path_1e-16_ohm_m2": 15.4, "lowest_plasma_frequency_eV": 2.58, "highest_plasma_frequency_eV": 5.04, "resistivity_times_mean_free_path_along_best_axis_1e-16_ohm_m2": 8.47, "resistivity_times_mean_free_path_along_worst_axis_1e-16_ohm_m2": 25.9}, "structure": {"cell": {"a": 7.163, "c": 3.6}, "sites": [["Ca", "2a", 0, 0, 0], ["Ni", "8i", 0.16, 0.583, 0], ["Si", "4f", 0.2745, 0.2745, 0]], "relaxed_in": "r²SCAN", "starting_structure": "a calculated one from the Alexandria database"}, "ground_state": {"method": "r²SCAN", "program": "dft", "energy_above_hull_meV_per_atom": 41, "magnetic_order": "none"}, "notes_on_the_results": {"notes": ["The plasma frequency is 2.58 eV in the ab plane and 5.04 along c, with a root mean square of 3.59. On their own k-mesh, these sums have 0.50 states per eV and atom at the Fermi level.", "The resistivity times λ is 25.9 × 10⁻¹⁶ Ω m² in the ab plane and 8.47 along c, with a harmonic mean of 15.4."]}, "run_times": {"this_property": ["r²SCAN single point with band energies (14 atoms, 224 k-points, bands at 54 k-points): 25 s on 4 vCPUs (AMD EPYC).", "r²SCAN single point with band energies, 10 runs (14 atoms, 224 k-points): from 13 s (bands at 125 k-points) to 28 s (bands at 715 k-points) on 16 vCPUs (AMD EPYC), summing to 3.4 min.", "BoltzTraP2, band interpolation and Boltzmann transport, 5 runs (14 atoms, 8 bands): from 4 s (54 irreducible k-points) to 32 s (1,800 irreducible k-points) on 4 vCPUs (AMD EPYC), summing to 52 s.", "Together these used 59 vCPU-minutes."]}}